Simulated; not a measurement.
{"material": "amorphous SiO₂/largely crystalline HfO₂ with an oxide layer of 75% Tc and 25% Nb", "family": "dipole layers between amorphous silica and largely crystalline hafnia", "design": {"dopant": "Nb", "codopant": "Tc", "share": 75}, "added_cations_1e14_per_cm2": {"Nb": 1.81, "Tc": 5.44}, "method": "Learned potentials made this structure. NEP89 quenched the two films, and PET-MAD relaxed them, and then, with every mass set to 25 u, melted the middle of the stack at 5000 K, held it at 3200 K for 4.5 ps, cooled it to 1400 K in 9 ps and then to 100 K, and relaxed it. r²SCAN at 500 eV (PAW, Γ point, dipole correction) then relaxed it for up to 12 steps, towards 0.12 eV/Å. Atoms tagged 0 stayed where the potentials put them, and those tagged 2 moved as one body. The undoped stacks' and crystalline oxides' values were calculated beforehand in the DFT code, with the same PAW files. A threshold shift is the vacuum step of a blank, which is the same stack with a layer of HfO₂, less this stack's. In trials with Tc alone, no chain of bonds joined the silica to the hafnia in 8 of 11 cells. The shift of such a cell is that of two separate faces with the oxide between them, and not of a bonded gate stack.", "check_against_measurements": {"summary": "This method missed its check against measured shifts twice. At first, against the stack with no layer, only three of La, Al, Y, Mg and Sc had the right sign, where four were asked. The blank was brought in after that, and Ti, Ta, Sr and three lanthanides were tried, the last with Y standing in for them in the melt. Differences between layers were then 0.32 V off (root mean square), where 0.25 was allowed and predicting no change gives 0.44. Against the blank, ten of the 11 shifts were too negative, and two of the three measured as positive weren't reproduced. The most negative shift was about twice the largest reported for it, and for the four new elements with negative measured shifts, differences were no better than predicting none. So the check supports a large change's direction, and not its size. Most measured doses are unknown, and two values are inferred from abstracts. The other elements, and the gap, thickness and energy, are unchecked.", "properties": {"threshold shift": {"bar": "missed, with differences between layers 0.32 V off, where 0.25 was allowed and predicting no change gives 0.44, and two of three measured positive shifts not reproduced", "least_change_taken_as_resolved": "0.75 V"}}}, "limits": "There is no silicon channel, gate metal or fixed charge, and the layer was put at the interface by hand. The potentials have no explicit long-range electrostatics. PET-MAD's energies favour large dipoles more than r²SCAN's do, so it probably exaggerates differences between layers. The slab's free faces can set its gap. The melt's height is fixed by an assumed volume for each oxide, which the added thickness mostly repeats.", "zero_of_the_shifts": "The blank only adds HfO₂ to HfO₂, which should shift nothing, yet its vacuum step lies 0.26 ± 0.05 V from that of the stack with no layer, for an unknown cause. So the zero of these shifts is unsure by about that much, and those from the blank were mostly more negative than the measured ones.", "failed": "Only 88 of the 128 cells gave a value, which is too few for a fair mean. Left out: 39 because the gap was under 0.2 eV; 1 because two atoms came too close in each of three melts.", "run_times": ["melt and quench of 2 cells with the learned potential PET-MAD, 64 runs (178 atoms): 2,289 to 5,426 s each on 4 vCPUs (AMD EPYC, Intel Xeon).", "r²SCAN relaxation, 127 runs (178 atoms): 216 to 880 s each on 16 vCPUs (AMD EPYC, Intel Xeon).", "HSE06 single point, 4 runs (178 atoms): 954 to 1,669 s each on 16 vCPUs (AMD EPYC, Intel Xeon)."]}